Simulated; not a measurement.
{"formula": "Sr2InOsO6", "space_group": "P2_1/c", "property": "band gap", "method": {"name": "HSE06, without phonons or spin–orbit coupling", "program": "dft", "known_error": "In our one test on a magnet of a 4d or 5d metal HSE06's gap was about 2 eV wider than the measured one, and in 44 magnetic insulators of 3d metals it missed by 0.7 eV on average."}, "notes": ["Whether the gap is direct is judged in the zone of the magnetic cell, which is twice as large as the crystal's primitive cell and folds its bands.", "Excitations within a partly filled d shell can absorb light far below this gap.", "Spin–orbit coupling, which is left out, may change this gap.", "The remaining notes are on the crystal's structure and ground state.", "The magnetic orders were compared without spin–orbit coupling, which is strong on Os, and can change which is lowest.", "r²SCAN can choose the wrong magnetic order, or give one to a crystal that really has none."], "caution": "The crystal's structure or ground state is in some doubt; see the notes after the results.", "values": {"band_gap_eV": 2.5, "gap_type": "indirect", "least_direct_gap_eV": 2.55, "band_gap_with_spin_orbit_eV": null}, "structure": {"cell": {"a": 5.701, "b": 5.718, "c": 9.858, "beta": 125.16}, "sites": [["Sr", "4e", 0.2566, 0.0318, 0.7502], ["In", "2a", 0, 0, 0], ["Os", "2d", 0.5, 0, 0.5], ["O", "4e", 0.1914, 0.0145, 0.2614], ["O", "4e", 0.263, 0.7049, 0.0361], ["O", "4e", 0.3348, 0.226, 0.0376]], "relaxed_in": "r²SCAN", "starting_structure": "a calculated one from the Materials Project"}, "ground_state": {"method": "r²SCAN", "program": "dft", "energy_above_hull_meV_per_atom": 0, "band_gap_eV": 1.29, "band_gap_with_spin_orbit_eV": 1.12, "magnetic_order": "antiferromagnetic"}, "notes_on_the_results": {"notes": ["HSE06 with spin–orbit coupling isn't set up here for magnets. The change that the coupling makes in r²SCAN would leave a gap of 2.33 eV, but what it does to this partly filled shell there needn't hold in HSE06.", "The remaining notes are on the crystal's structure and ground state.", "Learned potentials relaxed some other structures of this formula and put them higher, and DFT didn't calculate them, so one may still be lower.", "The ground state's band edges weren't searched for again with spin–orbit coupling, so its gap with that may be too wide."]}, "run_times": {"this_property": ["HSE06 single point with band energies (40 atoms, 16 k-points, bands at 1 k-point, spin-polarised): 80 s on 32 vCPUs (AMD EPYC)."]}}